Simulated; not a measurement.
{"material": "P6₃mc MoN(10-10) on Fm-3m Au(100)", "family": "joints between two conductors", "design": {"substrate": "Au", "film": "MoN", "fit": 1}, "method": "One abrupt interface between two stoichiometric slabs in vacuum, at 0 K, with the film strained to the substrate. Indices are on the axes of each space group's standard setting. Each crystal was relaxed beforehand in r²SCAN+rVV10 in VASP. The learned potential PET-MAD ranked its faces and endings, and with D3 chose the arrangement, and but for magnetic metals and some other magnets set the film's thinning and inner displacements and each slab's far face, which DFT holds as they are. r²SCAN+rVV10 in our DFT code (PAW, 480 eV, dipole correction) relaxed up to 6 Å on each side of the interface, and the same atoms of each slab alone, for up to three pairs of endings. The values are those of the pair with the highest work of separation less the cost of its two cuts, which is the potential's less what the bare slabs gain in DFT.", "check_against_measurements": {"summary": "The works were compared with published values for 30 pairs. The 6 pairs of solid elements, whose values rest on estimated surface energies, were 0.27 J/m² off (root mean square), but the 24 of a metal on a carbide, nitride or boride, mostly measured as liquid drops and then raised by 28% (the median by which the solid metals' calculated surface energies exceed their liquids' measured surface tensions), were 1.3 J/m² too high on average, and their differences hardly beat predicting none (1.15 against 1.26 J/m²). The work functions of 41 faces, nearly all of elements, were 0.31 eV off, and 0.11 eV too low on average. Works between other compounds, and the distance, are unchecked. About a fifth of the library was added after this comparison: most of its magnets, ordered alloys and semimetals, every crystal of over 24 atoms, and those with Pr, Nd or a noble gas.", "properties": {"work of separation": {"bar": "missed, with an error in a change of 1.18 J/m², against a bar of 0.45 and 1.44 for predicting no change", "least_change_taken_as_resolved": "1.45 J/m²"}, "contact potential": {"bar": "missed, with an error in a change of 0.41 eV, against a bar of 0.30 and 0.82 for predicting no change", "least_change_taken_as_resolved": "0.45 eV"}}}, "warnings": ["Nothing tests how far the two crystals would react in time, or whether this interface could be grown. Other faces, endings or oxygen contents can give very different values."], "substrate": {"formula": "Au", "space_group": "Fm-3m", "lattice_lengths_A": [4.112, 4.112, 4.112], "face": "(100)", "cells_in_the_ending": 1, "outer_planes_before_relaxing": "Au, Au at 2.1 Å", "bare_work_function_eV": 5.14}, "film": {"formula": "MoN", "space_group": "P6_3mc", "lattice_lengths_A": [5.733, 5.733, 5.637], "face": "(10-10)", "cells_in_the_ending": 1, "outer_planes_before_relaxing": "N₂, Mo₄ at 0.8 Å, N₂ at 1.7 Å, N₂ at 2.5 Å", "on_the_relaxed_bare_face": "each element's outermost atom lies at a depth of 0.0 Å for N and 0.7 Å for Mo", "note": "The lattice lengths are the unstrained crystal's, and the bare levels the strained film's.", "bare_work_function_eV": 4.25}, "fit": "1 cell of MoN(10-10) on 4 of Au(100), with [1-210] along [011], in 33.8 Å² and 72 atoms; the film is strained by +3.1% and +1.4% in the plane and −1.7% along its normal", "values": {"work_of_separation_J_per_m2": 2.28, "shortest_distance_across_A": 2.16, "contact_potential_eV": -0.89}, "standard_errors": {}, "definitions": {"work_of_separation_J_per_m2": "The energy to part the interface into two relaxed slabs, with the film still strained.", "shortest_distance_across_A": "The shortest distance between an atom of the substrate and one of the film.", "contact_potential_eV": "The film's work function less the substrate's, on the bare faces that join."}, "search": ["the learned potential PET-MAD, with D3's dispersion, relaxed 32 placings of 2 pairs of endings, and has a work of separation of 2.39 J/m² for this one", "MoN ends, before relaxing and in one cell of its face, in N₂, Mo₄ at 0.8 Å, N₂ at 1.7 Å, N₂ at 2.5 Å"], "other_endings": ["in the same DFT with MoN ending in another arrangement of the same planes, which ranks 0.04 J/m² behind: contact potential −0.89 eV and work of separation 2.28 J/m², with a bare work function of 4.25 eV for MoN and N–Au nearest across (its joined cell's furthest atom, of Au, moved 1.29 Å; less sure, for a rearranged joined cell)", "another pair of endings ties with the first, in this ranking or in the potential's alone, so its values could have come first"], "bonding": "shortest distance across 2.16 Å (N–Au, the film's atom first); contacts within 1.17 times their covalent radii and 0.7 Å of both atoms' shortest: N–Au 5.9 per nm² at 2.16 Å, Mo–Au 11.8 per nm² at 2.79–2.82 Å", "structure": {"cell_A": [[5.815, 0.0, 0.0], [0.0, 5.815, 0.0], [0.0, 0.0, 40.32]], "symbols": "Au Au Au Au Au Au Au Au Au Au Au Au Au Au Au Au Au Au Au Au Au Au Au Au N N Mo Mo Mo Mo N N N N Mo Mo Mo Mo N N N N Mo Mo Mo Mo N N N N Mo Mo Mo Mo N N N N Mo Mo Mo Mo N N N N Mo Mo Mo Mo N N", "substrate_atoms": 24, "positions_from_the_learned_potential_A": [[1.46, 1.45, 7.36], [0.0, 5.81, 9.4], [1.46, 1.46, 11.47], [0.0, 0.0, 13.52], [1.45, 1.5, 15.59], [5.78, 0.01, 17.48], [1.46, 4.35, 7.36], [0.0, 2.9, 9.4], [1.46, 4.36, 11.47], [0.01, 2.91, 13.53], [1.45, 4.31, 15.59], [5.76, 2.94, 17.92], [4.36, 1.45, 7.36], [2.91, 5.81, 9.4], [4.37, 1.46, 11.47], [2.91, 0.0, 13.52], [4.36, 1.51, 15.6], [2.87, 5.79, 17.48], [4.36, 4.35, 7.36], [2.91, 2.9, 9.4], [4.37, 4.36, 11.47], [2.91, 2.91, 13.53], [4.36, 4.32, 15.59], [2.85, 2.86, 17.92], [4.85, 2.85, 32.96], [1.94, 2.96, 32.96], [0.56, 1.57, 32.23], [3.33, 1.56, 32.22], [3.48, 4.24, 32.23], [0.42, 4.25, 32.21], [4.85, 0.04, 31.79], [1.94, 5.78, 31.8], [0.47, 2.86, 30.68], [3.38, 2.94, 30.68], [4.89, 4.4, 29.99], [1.86, 4.36, 29.9], [1.98, 1.4, 30.0], [4.78, 1.44, 29.9], [0.48, 0.04, 29.14], [3.38, 5.77, 29.15], [1.92, 2.79, 28.29], [4.83, 3.02, 28.29], [3.53, 1.44, 27.49], [0.34, 1.46, 27.47], [0.62, 4.36, 27.48], [3.24, 4.35, 27.48], [1.94, 0.13, 26.68], [4.83, 5.69, 26.68], [3.37, 2.88, 25.85], [0.47, 2.93, 25.83], [1.98, 4.37, 25.15], [4.75, 4.34, 24.93], [4.84, 1.44, 25.16], [1.9, 1.46, 24.92], [3.38, 0.03, 24.24], [0.47, 5.77, 24.26], [4.83, 2.8, 23.4], [1.93, 3.01, 23.39], [0.58, 1.44, 22.61], [3.28, 1.48, 22.56], [3.49, 4.35, 22.6], [0.37, 4.32, 22.56], [4.84, 0.1, 21.85], [1.93, 5.71, 21.85], [0.45, 2.84, 20.93], [3.35, 2.96, 20.93], [4.92, 4.4, 20.27], [1.74, 4.4, 20.18], [2.01, 1.4, 20.27], [4.65, 1.4, 20.17], [0.44, 0.1, 19.62], [3.34, 5.69, 19.62]], "relaxed_positions_A": [[1.46, 1.45, 7.36], [0.0, 5.81, 9.4], [1.46, 1.46, 11.47], [0.05, -0.0, 13.48], [1.53, 1.46, 15.56], [6.01, -0.17, 17.52], [1.46, 4.35, 7.36], [0.0, 2.9, 9.4], [1.46, 4.36, 11.47], [0.06, 2.91, 13.52], [1.58, 4.34, 15.53], [4.85, 2.89, 17.98], [4.36, 1.45, 7.36], [2.91, 5.81, 9.4], [4.37, 1.46, 11.47], [2.96, 0.01, 13.48], [4.48, 1.48, 15.53], [3.1, 6.0, 17.52], [4.36, 4.35, 7.36], [2.91, 2.9, 9.4], [4.37, 4.36, 11.47], [2.97, 2.91, 13.52], [4.44, 4.36, 15.56], [1.94, 2.93, 17.98], [4.77, 2.85, 33.05], [1.86, 2.96, 33.05], [0.48, 1.57, 32.33], [3.25, 1.56, 32.31], [3.4, 4.24, 32.32], [0.34, 4.25, 32.3], [4.77, 0.04, 31.88], [1.86, 5.78, 31.9], [0.4, 2.86, 30.77], [3.3, 2.94, 30.77], [4.81, 4.4, 30.08], [1.78, 4.36, 29.99], [1.9, 1.4, 30.09], [4.7, 1.44, 30.0], [0.4, 0.04, 29.23], [3.31, 5.77, 29.24], [1.84, 2.79, 28.39], [4.75, 3.02, 28.38], [3.45, 1.44, 27.59], [0.26, 1.46, 27.57], [0.54, 4.36, 27.57], [3.16, 4.35, 27.57], [1.86, 0.13, 26.77], [4.75, 5.69, 26.78], [3.29, 2.88, 25.94], [0.39, 2.93, 25.93], [1.9, 4.37, 25.25], [4.68, 4.34, 25.02], [4.76, 1.44, 25.25], [1.82, 1.46, 25.02], [3.3, 0.03, 24.32], [0.4, 5.76, 24.34], [4.78, 2.8, 23.49], [1.88, 3.02, 23.48], [0.52, 1.48, 22.68], [3.27, 1.44, 22.62], [3.43, 4.32, 22.67], [0.35, 4.36, 22.63], [4.8, 0.08, 21.94], [1.89, 5.73, 21.94], [0.35, 2.83, 20.99], [3.26, 2.98, 20.98], [4.81, 4.38, 20.36], [1.65, 4.41, 20.33], [1.9, 1.42, 20.37], [4.55, 1.4, 20.32], [0.36, 0.07, 19.66], [3.26, 5.73, 19.66]], "largest_force_eV_per_A": 0.021}, "run_times": ["structure search with the learned potential PET-MAD and D3 (72 atoms): 161 s on 16 vCPUs (AMD EPYC).", "r²SCAN+rVV10 relaxation of a slab in our DFT code, 5 runs (24 to 72 atoms): 74 to 709 s each on 16 vCPUs (AMD EPYC, Intel Xeon).", "r²SCAN+rVV10 single point of a slab in our DFT code, 5 runs (24 to 72 atoms): 24 to 131 s each on 16 vCPUs (AMD EPYC)."]}